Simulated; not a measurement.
{"formula": "Li4Nd3Ge4", "space_group": "Immm", "property": "relaxed structure and formation energy", "method": {"name": "r²SCAN", "program": "our DFT code", "known_error": "On compounds of trivalent lanthanides with 4f in the core in our tests, it missed measured volumes by 1.5% and five formation enthalpies by 0.1 eV per atom on average. Its competing phases and elements may have used one too. Put on one zero, their energies agreed within 0.13 meV per atom in nine of ten, but about one magnetic run in fifty ended in another state."}, "notes": ["A learned potential took the relaxation's first steps, and DFT finished it. No distortion of lower symmetry was looked for, except any that an order of spins or orbitals brings, so the crystal may be unstable against one.", "The hull is built from a list of measured and predicted phases of these elements, in the same method. Most of those were relaxed by a learned potential and then loosely by DFT, which in a few left the potential's cell as it was.", "The states at the Fermi level are averaged over about 0.1 eV.", "A label such as Nd1 counts that element's sites, in the structure's order.", "The formation energy is relative to bcc Li, double hcp Nd and diamond Ge.", "Our list of phases has no other structure of this formula, so none was compared.", "Nd is calculated as trivalent, with its 4f electrons held in the core, so their moment and levels are left out. Its PAW file is pslibrary's, regenerated with an added f projector that was set by agreement with VASP.", "Holding 4f in the core leaves false steps in formation energy from one lanthanide to the next. The energy above the hull mostly cancels these steps. A frozen 4f shell overstates the lanthanides' contraction. In our r²SCAN tests against measured cells, insulators' volumes were typically 2% too large with Pr or Nd and 1 to 2% too small with Dy to Tm, against 0.5% too large with Y, La or Lu."], "structure": {"cell": {"a": 4.426, "b": 6.837, "c": 14.737}, "sites": [["Li", "8l", 0, 0.3097, 0.3285], ["Nd", "2a", 0, 0, 0], ["Nd", "4j", 0.5, 0, 0.3684], ["Ge", "4h", 0, 0.1839, 0.5], ["Ge", "4i", 0, 0, 0.2132]], "relaxed_in": "r²SCAN", "before_relaxation": {"source": "a measured one from the Crystallography Open Database", "space_group": "Immm", "cell": {"a": 4.412, "b": 6.8, "c": 14.649}, "sites": [["Li", "8l", 0, 0.3072, 0.3285], ["Nd", "2a", 0, 0, 0], ["Nd", "4j", 0.5, 0, 0.3689], ["Ge", "4h", 0, 0.1848, 0.5], ["Ge", "4i", 0, 0, 0.2134]]}}, "values": {"formation_energy_eV_per_atom": -0.754, "energy_above_hull_meV_per_atom": 0, "band_gap_eV": 0.0, "states_at_fermi_level_per_eV_per_atom": 0.24, "unenhanced_sommerfeld_coefficient_mJ_per_K2_per_mol_of_atoms": 0.55, "density_g_per_cm3": 5.59, "volume_Å3_per_atom": 20.27, "magnetic_order_without_4f_moments": "none", "dimensions_of_bonding": 3, "is_polar": false, "nearest_neighbours_Å": {"Ge–Ge": 2.52, "Li–Li": 2.6, "Li–Ge": 2.64, "Nd–Ge": 3.09, "Li–Nd": 3.12}, "neighbours": {"Li": "1 Li at 2.60 Å, 4 Ge (2 at 2.64, 1 at 2.67 and 1 at 2.72 Å) and 3 Nd (2 at 3.12 and 1 at 3.18 Å)", "Nd1": "6 Ge (4 at 3.09 and 2 at 3.14 Å)", "Nd2": "6 Li (4 at 3.12 and 2 at 3.18 Å), 8 Ge (2 at 3.18, 4 at 3.20 and 2 at 3.62 Å) and 3 Nd (1 at 3.88 and 2 at 3.93 Å)", "Ge1": "1 Ge at 2.52 Å, 2 Li at 2.67 Å and 6 Nd (2 at 3.09 and 4 at 3.20 Å)", "Ge2": "6 Li (4 at 2.64 and 2 at 2.72 Å) and 5 Nd (1 at 3.14, 2 at 3.18 and 2 at 3.62 Å)"}, "lowest_mixture_of_other_formulas": [{"formula": "Li8Nd7Ge10", "space_group": "Cmmm", "share_of_atoms": 0.61, "formation_energy_eV_per_atom": -0.777, "structure_is_from": "the Materials Project"}, {"formula": "LiNdGe", "space_group": "P-62m", "share_of_atoms": 0.306, "formation_energy_eV_per_atom": -0.784, "structure_is_from": "the Materials Project"}, {"formula": "Li15Ge4", "space_group": "I-43d", "share_of_atoms": 0.084, "formation_energy_eV_per_atom": -0.357, "structure_is_from": "the Materials Project"}], "energy_above_that_mixture_meV_per_atom": -10}, "measured": ["Measured at 200 K: a = 4.412 Å, b = 6.800 Å and c = 14.649 Å (Guo et al., Inorganic Chemistry, 2012; COD 4328551). The relaxed volume is 1.5% larger. In the measured cell, the relaxed fractional coordinates put every atom within 0.02 Å of its measured place.", "Measured: volume 19.98 Å³/atom (200 K, diffraction)."], "notes_on_the_results": {"notes": ["The relaxed crystal is itself among the listed phases, one from the Materials Project, and the Materials Project or the COD lists a sample in its space group.", "No moments survive from a start with parallel spins."]}, "run_times": {"relaxation_and_ground_state": ["Our DFT code, r²SCAN single point, 4 runs (11 atoms): from 10 s (135 k-points, light settings) to 21 s (432 k-points) on 4 vCPUs (AMD EPYC), summing to 61 s.", "Our DFT code, r²SCAN relaxation, 2 runs (11 atoms): 10 s (200 k-points, 5 steps) and 12 s (432 k-points, 4 steps) on 16 vCPUs (AMD EPYC).", "Our DFT code, r²SCAN single point with band energies (11 atoms, 192 k-points, bands at 171 k-points): 12 s on 16 vCPUs (AMD EPYC).", "Together these used 13 vCPU-minutes."]}}